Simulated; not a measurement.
{"material": "amorphous SiO₂/largely crystalline HfO₂ with an oxide layer of 75% Ba and 25% Po", "family": "dipole layers between amorphous silica and largely crystalline hafnia", "design": {"dopant": "Ba", "codopant": "Po", "share": 25}, "added_cations_1e14_per_cm2": {"Ba": 5.44, "Po": 1.81}, "method": "Learned potentials made this structure. NEP89 quenched the two films, and PET-MAD relaxed them, and then, with every mass set to 25 u, melted the middle of the stack at 5000 K, held it at 3200 K for 4.5 ps, cooled it to 1400 K in 9 ps and then to 100 K, and relaxed it. r²SCAN at 500 eV (PAW, Γ point, dipole correction) then relaxed it for up to 12 steps, towards 0.12 eV/Å. Atoms tagged 0 stayed where the potentials put them, and those tagged 2 moved as one body. The undoped stacks' and crystalline oxides' values were calculated beforehand in the DFT code, with the same PAW files. A threshold shift is the vacuum step of a blank, which is the same stack with a layer of HfO₂, less this stack's.", "check_against_measurements": "This method missed its check: for six elements, differences between mean shifts were 0.32 V off, where 0.25 was allowed and predicting no change gives 0.44. That supports a large change's direction, and not its size. The other quantities are unchecked. No measured shift was compared for Ba. No measured shift was compared for Po.", "limits": "There is no silicon channel, gate metal or fixed charge, and the layer was put at the interface by hand. The potentials have no explicit long-range electrostatics. PET-MAD's energies favour large dipoles more than r²SCAN's do, so it probably exaggerates differences between layers. The slab's free faces can set its gap. The melt's height is fixed by an assumed volume for each oxide, which the added thickness mostly repeats.", "note": "This is one small glass. Its step scatters from glass to glass by 0.6 to 1.2 V, depending on the layer, so only the mean of many is a prediction. A state's shares are as the DFT code divides it among the atoms, and another division would give other shares.", "zero_of_the_shifts": "The blank only adds HfO₂ to HfO₂, which should shift nothing, yet its vacuum step lies 0.26 ± 0.05 V from that of the stack with no layer, for an unknown cause. So the zero of these shifts is unsure by about that much, and those from the blank were mostly more negative than the measured ones.", "threshold_shift_of_all_cells_V": {"mean": -1.208, "standard_error": 0.083, "cells": 128, "mean_from_the_stack_with_no_layer": -0.944}, "r2SCAN": {"vacuum_step_hafnia_less_silica_eV": -0.458, "slab_gap_eV": 3.755, "highest_filled_state_shares": {"O": 0.96, "Si": 0.0, "Hf": 0.04, "Ba": 0.0, "Po": 0.0}, "lowest_empty_state_shares": {"O": 0.44, "Si": 0.04, "Hf": 0.0, "Ba": 0.01, "Po": 0.5}, "threshold_shift_V": -0.96, "largest_force_left_eV_per_angstrom": 0.115, "dopants": {"Ba": {"effective_coordination_number": 5.87, "oxygen_bond_angstrom": 2.72, "share_of_its_oxygens_on_Si": 0.39, "share_of_its_oxygens_on_Hf": 0.73}, "Po": {"effective_coordination_number": 3.4, "oxygen_bond_angstrom": 2.066, "share_of_its_oxygens_on_Si": 0.29, "share_of_its_oxygens_on_Hf": 0.57}}, "Si_O_Si_bridges": 41, "oxygens_on_one_Si": 14, "O_O_bonds": 0}, "structure_from_the_learned_potentials": {"cell_angstrom": [10.5, 10.5, 30.0], "elements": "O O O O O O Si O O O O O Si Si O O Si O O Si O O Si Si O O O Si O Si Si O O O O O Si O O O Si O O Si Si Si O Si Si Si Si Si O O Si Si O O O O O Si O O Si O O O O O O O Hf O Hf Hf O Hf Hf Hf O Hf O O O O O O O Hf Hf O Hf Hf O O O O Hf O O O Hf O O O O Hf O O O O O Hf O O O Hf Hf Hf O Hf O O O Hf Hf O O O O O O O O O O Hf Hf O O O Hf O O Ba O Ba O O O Po O O Ba Po O Ba Ba Ba O O", "tags": "110111010000111101000011111101010110011010100010111110011111100110000001211121212222122121212111212211212112111221112111122221221122122221211122111111111111111111", "positions_angstrom": [[8.214, 1.263, 16.618], [10.335, 0.545, 13.39], [5.738, 10.232, 6.433], [3.345, 3.322, 11.689], [0.6, 5.49, 14.851], [0.793, 3.988, 10.276], [6.43, 6.566, 7.662], [1.739, 5.606, 12.458], [1.25, 0.537, 7.547], [0.655, 1.933, 5.426], [3.642, 8.702, 6.872], [6.142, 5.999, 9.183], [6.203, 3.004, 13.237], [5.209, 6.939, 10.167], [10.031, 1.399, 9.258], [2.292, 1.48, 13.37], [0.728, 7.141, 8.063], [4.982, 1.984, 9.985], [9.621, 7.134, 5.516], [8.644, 1.46, 8.401], [10.139, 5.967, 7.82], [3.02, 0.403, 5.754], [5.998, 6.06, 14.028], [7.287, 9.223, 11.058], [4.8, 2.278, 13.535], [6.887, 0.234, 10.685], [9.438, 6.532, 11.476], [1.338, 4.663, 13.759], [0.461, 9.756, 5.321], [3.298, 2.742, 13.188], [0.999, 1.764, 8.583], [4.502, 6.25, 11.395], [2.16, 6.698, 7.41], [0.685, 7.518, 9.699], [3.566, 10.392, 10.926], [4.944, 6.432, 6.947], [1.363, 0.512, 5.93], [7.614, 2.36, 9.343], [7.203, 9.239, 12.686], [7.773, 0.113, 8.175], [3.686, 0.948, 9.778], [8.379, 9.39, 6.004], [7.54, 3.637, 16.719], [7.14, 9.61, 7.061], [4.124, 10.233, 6.811], [3.674, 7.267, 7.582], [0.719, 1.986, 15.457], [10.28, 2.947, 6.411], [10.039, 7.863, 10.923], [7.62, 8.384, 13.97], [0.033, 9.413, 13.603], [6.502, 1.76, 10.414], [0.395, 3.31, 13.245], [0.056, 8.493, 7.467], [9.87, 8.713, 6.014], [0.759, 1.803, 13.867], [8.778, 8.868, 10.495], [0.348, 8.745, 12.118], [4.846, 7.185, 13.935], [5.77, 8.681, 20.132], [2.963, 7.256, 16.228], [9.252, 5.818, 6.464], [8.962, 2.128, 6.949], [6.121, 8.221, 10.568], [7.079, 2.233, 15.959], [9.746, 4.379, 5.82], [3.961, 7.389, 9.178], [6.796, 8.162, 7.725], [7.65, 5.815, 6.869], [4.055, 0.388, 8.304], [0.745, 3.134, 7.726], [2.296, 1.831, 9.536], [5.243, 6.596, 23.149], [9.091, 3.692, 19.888], [4.307, 0.598, 17.194], [1.857, 8.851, 16.634], [5.242, 2.712, 24.622], [6.328, 0.033, 19.684], [3.492, 4.008, 24.252], [1.292, 2.182, 17.308], [1.743, 2.712, 24.625], [6.994, 9.259, 24.25], [10.493, 0.229, 22.864], [6.992, 2.758, 22.668], [6.816, 5.008, 19.56], [5.245, 7.964, 24.62], [5.242, 10.404, 24.674], [5.197, 7.308, 17.944], [3.49, 2.757, 22.667], [3.242, 5.071, 20.742], [3.493, 9.258, 24.25], [2.39, 8.607, 18.697], [6.99, 4.008, 24.252], [0.013, 2.459, 20.631], [5.411, 1.433, 21.05], [1.819, 3.646, 20.299], [3.493, 0.23, 22.86], [6.097, 10.172, 17.74], [8.74, 6.594, 23.15], [10.496, 8.008, 22.664], [3.167, 2.458, 18.115], [8.932, 1.353, 21.103], [10.493, 9.256, 24.251], [4.689, 3.64, 20.241], [3.494, 5.48, 22.863], [10.383, 3.781, 17.44], [10.465, 1.518, 18.7], [1.742, 6.594, 23.148], [1.711, 1.17, 20.977], [10.431, 8.531, 17.412], [5.509, 1.981, 16.309], [8.743, 7.963, 24.621], [8.742, 10.405, 24.679], [6.742, 3.305, 20.58], [6.013, 5.864, 15.642], [1.239, 9.144, 14.63], [10.493, 2.756, 22.67], [8.787, 2.701, 18.074], [7.031, 6.95, 19.979], [3.475, 1.95, 20.201], [7.459, 6.766, 13.65], [5.244, 1.345, 23.149], [3.494, 8.007, 22.665], [1.742, 5.154, 24.675], [5.242, 5.154, 24.677], [4.872, 7.753, 15.983], [1.742, 1.344, 23.152], [8.744, 2.713, 24.625], [8.697, 6.776, 20.95], [2.758, 3.907, 14.214], [8.739, 5.154, 24.678], [6.991, 5.48, 22.862], [1.861, 6.52, 21.069], [6.996, 8.008, 22.664], [1.742, 7.962, 24.619], [6.995, 0.232, 22.862], [1.743, 10.403, 24.677], [3.971, 7.695, 19.425], [10.492, 4.008, 24.254], [6.818, 8.642, 15.347], [4.968, 6.416, 20.941], [4.004, 9.585, 15.951], [8.744, 1.345, 23.153], [10.49, 5.48, 22.864], [8.276, 9.806, 19.306], [3.148, 8.535, 12.458], [7.011, 2.087, 19.081], [0.161, 5.907, 19.232], [6.808, 2.643, 11.774], [9.198, 8.708, 14.261], [4.195, 0.344, 19.213], [8.356, 9.172, 17.347], [8.021, 7.276, 18.154], [6.076, 4.618, 13.286], [0.256, 9.374, 20.39], [2.484, 4.863, 10.673], [3.221, 5.846, 18.956], [8.915, 5.69, 15.794], [4.96, 4.511, 17.522], [9.048, 4.226, 11.098], [2.154, 0.355, 17.076], [7.259, 2.481, 14.353]]}, "structure_after_r2SCAN": {"cell_angstrom": [10.5, 10.5, 30.0], "elements": "O O O O O O Si O O O O O Si Si O O Si O O Si O O Si Si O O O Si O Si Si O O O O O Si O O O Si O O Si Si Si O Si Si Si Si Si O O Si Si O O O O O Si O O Si O O O O O O O Hf O Hf Hf O Hf Hf Hf O Hf O O O O O O O Hf Hf O Hf Hf O O O O Hf O O O Hf O O O O Hf O O O O O Hf O O O Hf Hf Hf O Hf O O O Hf Hf O O O O O O O O O O Hf Hf O O O Hf O O Ba O Ba O O O Po O O Ba Po O Ba Ba Ba O O", "tags": "110111010000111101000011111101010110011010100010111110011111100110000001211121212222122121212111212211212112111221112111122221221122122221211122111111111111111111", "positions_angstrom": [[8.38, 1.129, 16.657], [10.362, 0.332, 13.492], [5.738, 10.232, 6.433], [3.298, 2.982, 11.792], [0.584, 5.241, 14.842], [0.773, 3.886, 10.305], [6.43, 6.566, 7.662], [1.804, 5.325, 12.496], [1.25, 0.537, 7.547], [0.655, 1.933, 5.426], [3.642, 8.702, 6.872], [6.142, 5.999, 9.183], [6.243, 2.839, 13.315], [5.182, 6.887, 10.174], [10.037, 1.373, 9.246], [2.362, 1.201, 13.581], [0.728, 7.141, 8.063], [5.02, 1.918, 10.01], [9.621, 7.134, 5.516], [8.644, 1.46, 8.401], [10.139, 5.967, 7.82], [3.02, 0.403, 5.754], [6.054, 5.89, 14.051], [7.31, 9.115, 11.105], [4.868, 2.065, 13.639], [6.905, 0.126, 10.718], [9.482, 6.417, 11.448], [1.388, 4.406, 13.808], [0.461, 9.756, 5.321], [3.339, 2.471, 13.315], [0.999, 1.764, 8.583], [4.447, 6.155, 11.355], [2.16, 6.698, 7.41], [0.697, 7.495, 9.69], [3.537, 10.361, 10.924], [4.944, 6.432, 6.947], [1.363, 0.512, 5.93], [7.635, 2.311, 9.405], [7.28, 9.094, 12.736], [7.773, 0.113, 8.175], [3.694, 0.922, 9.789], [8.379, 9.39, 6.004], [7.75, 3.51, 16.786], [7.14, 9.61, 7.061], [4.124, 10.233, 6.811], [3.674, 7.267, 7.582], [0.709, 1.801, 15.576], [10.28, 2.947, 6.411], [10.069, 7.764, 10.924], [7.703, 8.187, 13.991], [0.106, 9.204, 13.65], [6.531, 1.66, 10.456], [0.493, 3.035, 13.289], [0.056, 8.493, 7.467], [9.87, 8.713, 6.014], [0.805, 1.559, 13.999], [8.787, 8.759, 10.515], [0.394, 8.601, 12.135], [4.919, 7.028, 13.942], [5.993, 8.546, 20.163], [3.042, 7.115, 16.229], [9.252, 5.818, 6.464], [8.962, 2.128, 6.949], [6.094, 8.151, 10.644], [7.254, 2.121, 16.026], [9.746, 4.379, 5.82], [3.961, 7.389, 9.178], [6.796, 8.162, 7.725], [7.65, 5.815, 6.869], [4.055, 0.388, 8.304], [0.745, 3.134, 7.726], [2.328, 1.843, 9.504], [5.509, 6.425, 23.212], [9.288, 3.505, 19.98], [4.483, 0.47, 17.247], [1.994, 8.736, 16.675], [5.508, 2.541, 24.685], [6.526, -0.095, 19.713], [3.758, 3.837, 24.315], [1.492, 2.072, 17.361], [2.009, 2.541, 24.688], [7.26, 9.088, 24.313], [10.759, 0.058, 22.927], [7.258, 2.587, 22.731], [7.065, 4.876, 19.642], [5.511, 7.793, 24.683], [5.508, 10.233, 24.737], [5.329, 7.2, 17.947], [3.757, 2.586, 22.73], [3.51, 4.933, 20.813], [3.759, 9.087, 24.313], [2.572, 8.461, 18.719], [7.256, 3.837, 24.315], [0.268, 2.31, 20.696], [5.654, 1.274, 21.11], [2.083, 3.493, 20.381], [3.759, 0.059, 22.923], [6.282, 10.042, 17.763], [9.007, 6.423, 23.213], [10.762, 7.837, 22.726], [3.377, 2.318, 18.176], [9.237, 1.144, 21.163], [10.759, 9.085, 24.314], [4.939, 3.496, 20.307], [3.76, 5.31, 22.926], [10.598, 3.68, 17.55], [10.689, 1.385, 18.742], [2.008, 6.423, 23.211], [1.953, 1.011, 21.036], [10.564, 8.44, 17.402], [5.69, 1.87, 16.39], [9.009, 7.792, 24.684], [9.008, 10.234, 24.742], [7.001, 3.165, 20.652], [6.094, 5.691, 15.66], [1.343, 8.952, 14.641], [10.76, 2.585, 22.733], [9.013, 2.554, 18.135], [7.257, 6.811, 20.101], [3.703, 1.816, 20.275], [7.517, 6.575, 13.645], [5.51, 1.174, 23.212], [3.76, 7.836, 22.728], [2.008, 4.983, 24.738], [5.508, 4.983, 24.74], [4.949, 7.593, 16.001], [2.009, 1.173, 23.215], [9.01, 2.542, 24.688], [8.965, 6.635, 21.003], [2.805, 3.67, 14.31], [9.005, 4.983, 24.741], [7.257, 5.309, 22.925], [2.125, 6.376, 21.134], [7.262, 7.838, 22.727], [2.008, 7.791, 24.682], [7.261, 0.061, 22.925], [2.01, 10.232, 24.74], [4.172, 7.577, 19.473], [10.758, 3.837, 24.317], [6.935, 8.439, 15.385], [5.228, 6.273, 20.996], [4.158, 9.442, 16.008], [9.011, 1.174, 23.216], [10.756, 5.309, 22.927], [8.471, 9.742, 19.302], [3.216, 8.453, 12.474], [7.237, 1.954, 19.145], [0.426, 5.761, 19.306], [6.833, 2.48, 11.848], [9.288, 8.463, 14.287], [4.402, 0.209, 19.265], [8.484, 9.053, 17.391], [8.17, 7.193, 18.246], [6.045, 4.446, 13.304], [0.374, 9.25, 20.456], [2.535, 4.549, 10.752], [3.454, 5.712, 19.032], [9.0, 5.671, 15.944], [5.197, 4.365, 17.641], [9.104, 4.08, 11.335], [2.335, 0.254, 17.077], [7.357, 2.388, 14.408]]}, "run_times": ["melt and quench of 2 cells with the learned potential PET-MAD, 64 runs (162 atoms): 1,970 to 12,846 s each on 4 vCPUs (AMD EPYC, Intel Xeon).", "r²SCAN relaxation, 128 runs (162 atoms): 371 to 2,532 s each on 16 vCPUs (AMD EPYC, Intel Xeon).", "HSE06 single point, 4 runs (162 atoms): 584 to 1,464 s each on 16 vCPUs (AMD EPYC, Intel Xeon)."]}